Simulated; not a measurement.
{"formula": "BaAl4", "space_group": "I4/mmm", "property": "surface energy and work function", "of": {"face": "(1 1 2)", "termination": "Al, with BaAl2 at 0.67 Å beneath it as cut"}, "method": {"name": "r²SCAN on a slab", "program": "dft", "known_error": "In our r²SCAN tests, work functions were 0.2 eV too low on average and up to 0.7 (37 faces of 16 crystals), and five elements' mean surface energies within 21% of measurement; compounds' are untested."}, "notes": ["The surface stress is rough: in our test on one face of a metal, it went from 0.8 to 1.9 N/m with the mesh and the thickness.", "The cut breaks 19.0 Ba–Al (3.50 to 3.64 Å) and 14.2 Al–Al (2.72 to 3.23 Å) bonds per nm², for the two new faces together.", "The slab is bare and stoichiometric. A learned potential (PET-OMat) chose its cut and starting positions, from which r²SCAN relaxed it. A reconstruction may have been missed, and no other thickness was tried."], "structure": {"cell": {"a": 4.57, "c": 11.315}, "sites": [["Ba", "2a", 0, 0, 0], ["Al", "4d", 0, 0.5, 0.25], ["Al", "4e", 0, 0, 0.3805]], "relaxed_in": "r²SCAN", "starting_structure": "a calculated one from the Materials Project", "slab": {"atoms": 30, "thickness_A": 16.8, "surface_cell": {"a": 6.46, "b": 6.52, "gamma": 90.0}}}, "values": {"surface_energy_J_per_m2": 0.78, "work_function_eV": 3.55, "tensile_surface_stress_averaged_over_directions_N_per_m": 1.3, "outer_atoms_move_out_from_slab_middle_A": {"Al": -0.19}}, "ground_state": {"method": "r²SCAN", "program": "dft", "energy_above_hull_meV_per_atom": 0, "magnetic_order": "none"}, "run_times": {"this_property": ["The learned potential PET-OMat, first guess at the structure, which DFT may not use (5 atoms): 7 s on 4 vCPUs (Intel Xeon).", "The learned potential PET-OMat, screening and relaxations of candidate slabs, 3 runs (at most 112 atoms): from 30 s (1 face) to 2.2 min (13 faces) on 16 vCPUs (Intel Xeon), summing to 3.3 min.", "r²SCAN relaxation in a fixed cell, 5 runs (cell with vacuum): from 11 s (15 atoms, 64 k-points, 4 steps) to 43 s (40 atoms, 24 k-points, 5 steps) on 16 vCPUs (AMD EPYC), summing to 2.5 min.", "r²SCAN single point, 6 runs: from 14 s (10 atoms, 972 k-points) to 47 s (40 atoms, 54 k-points, cell with vacuum) on 16 vCPUs, summing to 3.0 min.", "r²SCAN single point, 4 runs: from 15 s (5 atoms, 12×12×12 k-mesh) to 43 s (5 atoms, 2,304 k-points) on 4 vCPUs (AMD EPYC), summing to 1.9 min.", "Together these used 2.5 vCPU-hours.", "These runs were for 5 cuts of its faces together."]}}